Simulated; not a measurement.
{"formula": "RbPtIrO6", "space_group": "P312", "property": "orbital make-up of the electronic states", "method": {"name": "r²SCAN, with Löwdin's projections of the states", "program": "our DFT code", "known_error": "In our tests on 61 crystals, our DFT code and VASP agreed within 0.05 eV on a centre and 1 point on a share nine times in ten, but another choice of orbitals often changes a share by 10 to 60% of itself, and typically moves a centre by 0.1 eV, or by 0.3 for an early metal's d and 0.7 for a metal's p."}, "notes": ["Our DFT code projects the states on free atoms' orbitals, made orthogonal by Löwdin's method, and our own script averages over energy, so counts and shares are approximate.", "A shell's centre is the mean energy of the middle 80% of its filled states, over all its element's atoms, and its marks are the means around their 10% and 90% points. Its count includes its share of the bonds, so a formally empty shell has one too.", "What a shell has below the lowest energy that is counted, as in the 2s bands of N, O and F, is left out, so its count can be short.", "Energies are from the valence-band top, and states are counted down to −12 eV, or −17 for Rb 4p. A shell may have gaps between its marks, so its centre is a mean and needn't be a level. Weight in a distant band can pull a mark far out, and the centre too.", "The shares of the highest filled and the lowest empty state are means over any states that are degenerate with them. Those within 0.3 eV can differ, since a flatter band nearby can outweigh that state.", "The rest of the states lies in shells that aren't named, such as most elements' outer s, or in no orbital, as between the atoms. Most metals' empty p shells aren't projected on, so their neighbours' counts and shares take in part of that weight.", "The remaining notes are on the crystal's structure and ground state.", "With spin–orbit coupling a gap in r²SCAN is usually too narrow, so it needn't be nearer the real one than the gap without."], "caution": "The crystal's structure or ground state is in some doubt; see the notes after the results.", "structure": {"cell": {"a": 5.273, "c": 6.154}, "sites": [["Rb", "1a", 0, 0, 0], ["Pt", "1d", "1/3", "2/3", 0.5], ["Ir", "1f", "2/3", "1/3", 0.5], ["O", "6l", 0.3994, 0.0073, 0.6748]], "relaxed_in": "r²SCAN", "starting_structure": "a calculated one from the Alexandria database"}, "values": {"filled_shells": {"Rb 4p": {"electrons_per_atom": 6.0, "centre_eV": -9.28, "lower_mark_eV": -9.3, "upper_mark_eV": -8.9}, "Pt 5d": {"electrons_per_atom": 7.3, "centre_eV": -4.7, "lower_mark_eV": -7.5, "upper_mark_eV": -0.9}, "Ir 5d": {"electrons_per_atom": 6.1, "centre_eV": -4.99, "lower_mark_eV": -7.5, "upper_mark_eV": -0.4}, "O 2p": {"electrons_per_atom": 4.8, "centre_eV": -3.79, "lower_mark_eV": -7.1, "upper_mark_eV": -1.1}}, "shares_within_0.3_eV_of_the_valence_band_top_percent": {"O 2p": 52, "Ir 5d": 36, "Pt 5d": 8, "the rest": 4}, "shares_within_0.3_eV_of_the_conduction_band_bottom_percent": {"O 2p": 55, "Ir 5d": 36, "Pt 5d": 7, "the rest": 3}, "shares_of_the_highest_filled_state_percent": {"O 2p": 50, "Ir 5d": 33, "Pt 5d": 10, "the rest": 7}, "shares_of_the_lowest_empty_state_percent": {"O 2p": 53, "Ir 5d": 43, "Pt 5d": 1, "the rest": 2}}, "ground_state": {"method": "r²SCAN", "program": "our DFT code", "energy_above_hull_meV_per_atom": 43, "magnetic_order": "none"}, "notes_on_the_results": {"notes": ["The highest energy at which Rb 4p holds most of the states is −9.17 eV, and the next band begins 1.25 eV above that.", "These states are calculated without spin–orbit coupling, which would split Ir 5d, Pt 5d and Rb 4p, and could mix or swap the make-up of the band edges.", "The remaining notes are on the crystal's structure and ground state.", "In r²SCAN, a gap as narrow as this crystal's is often half the real one, or less.", "Spin–orbit coupling takes the ground state's density of states at the Fermi level from 0.00 to 0.07 per eV per atom."]}, "run_times": {"this_property": ["Our DFT code, r²SCAN single point with density of states (9 atoms, 245 k-points, 1,296-point k-mesh for the density of states): 9 s on 16 vCPUs (AMD EPYC)."]}}